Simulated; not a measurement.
{"formula": "ZnTiN2", "space_group": "I-42d", "property": "surface energy and band edges", "of": {"face": "(1 1 0)", "termination": "ZnTiN2, with ZnTiN2 at 1.62 Å beneath it as cut"}, "method": {"name": "r²SCAN on a slab, with HSE06 for the band edges that are marked so", "program": "dft", "known_error": "In our tests on ten faces, ionisation energies were on average 0.4 eV off in HSE06 and 0.8 in r²SCAN, and up to 1.1 and 1.7 too low (MgO), and seven faces' affinities 0.3 and 0.4 eV off on average, and up to 0.9 and 1.2; the surface energy is untested."}, "notes": ["The band edges are the crystal's own, and leave out the face's states in the gap.", "The cut breaks 6.8 Ti–N (1.92 Å) and 6.8 Zn–N (2.04 Å) bonds per nm², for the two new faces together.", "The slab is bare and stoichiometric. A learned potential (PET-OMat) chose its cut and starting positions, from which r²SCAN relaxed it, with its middle held. A reconstruction may have been missed.", "The remaining notes are on the crystal's structure and ground state.", "The gap in r²SCAN is typically 20 to 30% too narrow, by our tests."], "structure": {"cell": {"a": 4.576, "c": 9.133}, "sites": [["Zn", "4a", 0, 0, 0], ["Ti", "4b", 0, 0, 0.5], ["N", "8d", 0.2726, 0.25, 0.125]], "relaxed_in": "r²SCAN", "starting_structure": "a calculated one from the Alexandria database", "slab": {"atoms": 48, "thickness_A": 19.4, "surface_cell": {"a": 5.6, "b": 5.6, "gamma": 109.4}}}, "values": {"surface_energy_J_per_m2": 1.83, "ionisation_energy_eV": 4.72, "electron_affinity_eV": 2.74, "ionisation_energy_hse06_eV": 5.2, "electron_affinity_hse06_eV": 2.46, "gap_at_face_eV": 1.84, "filled_surface_states_above_valence_top_eV": 0.15, "tensile_surface_stress_averaged_over_directions_N_per_m": 0.7, "outer_atoms_move_out_from_slab_middle_A": {"N": -0.04, "Zn": -0.3, "Ti": 0.02}}, "ground_state": {"method": "r²SCAN", "program": "dft", "energy_above_hull_meV_per_atom": 11, "magnetic_order": "none"}, "notes_on_the_results": {"notes": ["The remaining notes are on the crystal's structure and ground state.", "The crystal lies 11 meV per atom above another structure of this formula, one from the Materials Project in space group Pna2_1."]}, "run_times": {"this_property": ["The learned potential PET-OMat, first guess at the structure, which DFT may not use (8 atoms): 9 s on 4 vCPUs (Intel Xeon).", "The learned potential PET-OMat, screening and relaxations of candidate slabs, 4 runs (at most 128 atoms): from 59 s (1 face) to 5.2 min (13 faces) on 16 vCPUs, summing to 9.9 min.", "r²SCAN relaxation in a fixed cell, 6 runs (cell with vacuum): from 14 s (32 atoms, 9 k-points, 5 steps) to 53 s (80 atoms, 15 k-points, 4 steps) on 16 vCPUs (AMD EPYC), summing to 3.1 min.", "r²SCAN single point, 10 runs: from 6 s (8 atoms, 128 k-points) to 1.7 min (8 atoms, 2,250 k-points) on 4 vCPUs (AMD EPYC), summing to 5.6 min.", "r²SCAN single point, 10 runs (cell with vacuum): from 16 s (48 atoms, 8 k-points) to 2.9 min (40 atoms, 120 k-points) on 16 vCPUs (AMD EPYC), summing to 8.6 min.", "r²SCAN single point with band energies, 3 runs (cell with vacuum): from 44 s (48 atoms, 16 k-points, bands at 38 k-points) to 1.8 min (80 atoms, 21 k-points, bands at 18 k-points) on 16 vCPUs (AMD EPYC), summing to 4.0 min.", "r²SCAN single point with band energies, 2 runs (8 atoms, bands at 1 k-point): 5 s (75 k-points) and 6 s (5×5×5 k-mesh) on 4 vCPUs (AMD EPYC).", "HSE06 single point with band energies (8 atoms, 5×5×5 k-mesh, bands at 3 k-points): 16 s on 16 vCPUs (AMD EPYC).", "HSE06 single point, 3 runs (cell with vacuum): from 39 s (32 atoms, 9 k-points) to 2.0 min (48 atoms, 8 k-points) on 16 vCPUs (AMD EPYC), summing to 3.7 min.", "Together these used 8.3 vCPU-hours.", "These runs were for 5 cuts of its faces together."]}}